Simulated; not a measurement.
{"formula": "NiZn2Si2", "space_group": "C2/m", "property": "relaxed structure and formation energy", "method": {"name": "r²SCAN", "program": "dft", "known_error": "On alloys and other crystals with few anions or none in our tests, it missed measured formation enthalpies by 0.05 eV per atom and volumes by 1.5% on average. Its competing phases and elements may have used any of our builds. Put on one zero, their energies agreed within 0.13 meV per atom in nine of ten, but about one magnetic run in fifty ended in another state."}, "notes": ["A learned potential took the relaxation's first steps, and DFT finished it. No distortion of lower symmetry was looked for, except any that an order of spins or orbitals brings, so the crystal may be unstable against one.", "The hull is built from a list of measured and predicted phases of these elements, in the same method. Most of those were relaxed by a learned potential and then loosely by DFT, which in a few left the potential's cell as it was.", "In our tests the cohesive energies of 22 transition metals missed by 0.4 eV per atom on average, and a compound carries its elements' errors in proportion.", "The states at the Fermi level are averaged over about 0.1 eV.", "A label such as Zn1 counts that element's sites, in the structure's order.", "The formation energy is relative to ferromagnetic fcc Ni, hcp Zn and diamond Si.", "Our list of phases has no other structure of this formula, so none was compared."], "structure": {"cell": {"a": 8.51, "b": 3.619, "c": 9.13, "beta": 96.87}, "sites": [["Ni", "4i", 0.1936, 0, 0.3152], ["Zn", "4i", 0.0951, 0, 0.6989], ["Zn", "4i", 0.4305, 0, 0.8511], ["Si", "4i", 0.2808, 0, 0.0857], ["Si", "4i", 0.3616, 0, 0.5361]], "relaxed_in": "r²SCAN", "before_relaxation": {"source": "a calculated one from the Alexandria database", "space_group": "C2/m", "cell": {"a": 8.639, "b": 3.641, "c": 9.24, "beta": 97.22}, "sites": [["Ni", "4i", 0.1936, 0, 0.3151], ["Zn", "4i", 0.095, 0, 0.6973], ["Zn", "4i", 0.4331, 0, 0.8521], ["Si", "4i", 0.2791, 0, 0.085], ["Si", "4i", 0.3625, 0, 0.5362]]}}, "values": {"formation_energy_eV_per_atom": -0.105, "energy_above_hull_meV_per_atom": 115, "cohesive_energy_eV_per_atom": 3.49, "band_gap_eV": 0.0, "states_at_fermi_level_per_eV_per_atom": 0.23, "unenhanced_sommerfeld_coefficient_mJ_per_K2_per_mol_of_atoms": 0.53, "density_g_per_cm3": 5.84, "volume_Å3_per_atom": 13.96, "magnetic_order": "none", "dimensions_of_bonding": 3, "is_polar": false, "nearest_neighbours_Å": {"Ni–Si": 2.31, "Ni–Zn": 2.45, "Zn–Si": 2.46}, "neighbours": {"Ni": "4 Si (1 at 2.31, 1 at 2.33 and 2 at 2.34 Å) and 5 Zn (1 at 2.45, 2 at 2.51 and 2 at 2.56 Å)", "Zn1": "3 Ni (1 at 2.45 and 2 at 2.56 Å), 3 Zn (2 at 2.76 and 1 at 3.02 Å) and 7 Si (2 at 2.79, 3 at 2.86 and 2 at 2.95 Å)", "Zn2": "5 Si at 2.46 to 2.87 Å, 2 Ni at 2.51 Å and 4 Zn (2 at 2.76, 1 at 2.83 and 1 at 3.02 Å)", "Si1": "1 Ni at 2.31 Å, 2 Si at 2.41 Å and 6 Zn at 2.46 to 2.79 Å", "Si2": "3 Ni (1 at 2.33 and 2 at 2.34 Å), 3 Si (1 at 2.52 and 2 at 2.65 Å) and 6 Zn (3 at 2.86, 1 at 2.87 and 2 at 2.95 Å)"}, "shortest_distances_of_other_pairs_Å": {"Ni–Ni": 3.62}, "lowest_mixture_of_other_formulas": [{"formula": "Ni3ZnSi5", "space_group": "C2/c", "share_of_atoms": 0.6, "formation_energy_eV_per_atom": -0.366, "structure_is_by_analogy": true}, {"formula": "Zn", "share_of_atoms": 0.333}, {"formula": "Si", "share_of_atoms": 0.067}], "energy_above_that_mixture_meV_per_atom": 115}, "notes_on_the_results": {"notes": ["No lower state came from starting with parallel spins."]}, "run_times": {"relaxation_and_ground_state": ["The learned potential PET-OMat, first guess at the structure, which DFT may not use (10 atoms): 7 s on 4 vCPUs (Intel Xeon).", "r²SCAN single point, 2 runs (10 atoms): 7 s (80 k-points, spin-polarised) and 9 s (240 k-points, light settings) on 4 vCPUs (AMD EPYC).", "r²SCAN single point, 3 runs (10 atoms): from 4 s (240 k-points, spin-polarised, light settings) to 14 s (768 k-points) on 16 vCPUs, summing to 27 s.", "r²SCAN relaxation, 2 runs (10 atoms): 9 s (300 k-points, 7 steps) and 16 s (768 k-points, 4 steps) on 16 vCPUs (Intel Xeon).", "r²SCAN single point with band energies (10 atoms, 384 k-points, bands at 432 k-points): 7 s on 16 vCPUs (AMD EPYC).", "Together these used 17 vCPU-minutes."]}}